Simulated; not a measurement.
{"formula": "C12H13O9Rb", "space_group": "P-1", "property": "spin–orbit splittings at the band edges", "method": {"name": "r²SCAN with spin–orbit coupling", "program": "dft", "known_error": "In our tests on 11 semiconductors with no atom heavier than tellurium, r²SCAN's split-off energies were typically 5% under the measured ones (in Carrier and Wei, arXiv:cond-mat/0403409), while its gaps are usually too narrow, and its spin splittings have had only one test against measurement (Sakano et al., arXiv:1205.3005)."}, "notes": ["The bands, and so the gap, were made self-consistent with spin–orbit coupling, with no atom moved.", "The crystal has an inversion, which with time reversal keeps every level twofold, so no band's spins are split.", "Coordinates of k are in the reciprocal axes of the conventional cell.", "The remaining notes are on the crystal's structure and ground state.", "The gap in r²SCAN+rVV10 is typically 20 to 30% too narrow, by our tests."], "structure": {"cell": {"a": 8.076, "b": 9.593, "c": 9.591, "alpha": 117.82, "beta": 93.9, "gamma": 100.11}, "sites": [["Rb", "2i", 0.2097, 0.0616, 0.3178], ["H", "2i", 0.0003, 0.435, 0.8111], ["H", "2i", 0.0033, 0.3975, 0.5342], ["H", "2i", 0.0884, 0.8215, 0.4259], ["H", "2i", 0.1575, 0.1378, 0.989], ["H", "2i", 0.1721, 0.6961, 0.035], ["H", "2i", 0.2489, 0.8461, 0.5466], ["H", "2i", 0.2647, 0.6681, 0.3225], ["H", "2i", 0.2763, 0.5329, 0.4896], ["H", "2i", 0.2813, 0.4715, 0.9642], ["H", "2i", 0.3397, 0.0866, 0.7716], ["H", "2i", 0.4196, 0.8125, 0.9961], ["H", "2i", 0.5089, 0.6954, 0.7262], ["H", "2i", 0.4758, 0.4037, 0.074], ["C", "2i", 0.0067, 0.7501, 0.8951], ["C", "2i", 0.114, 0.4691, 0.627], ["C", "2i", 0.118, 0.4958, 0.7938], ["C", "2i", 0.1561, 0.6809, 0.9142], ["C", "2i", 0.2385, 0.2538, 0.753], ["C", "2i", 0.2575, 0.5415, 0.6036], ["C", "2i", 0.2686, 0.4364, 0.8371], ["C", "2i", 0.3091, 0.914, 0.8752], ["C", "2i", 0.3257, 0.7643, 0.8872], ["C", "2i", 0.3937, 0.6365, 0.7487], ["C", "2i", 0.4381, 0.5216, 0.8118], ["C", "2i", 0.4708, 0.5962, 0.3025], ["O", "2i", 0.0418, 0.2462, 0.2258], ["O", "2i", 0.0659, 0.1937, 0.9756], ["O", "2i", 0.1133, 0.1582, 0.6525], ["O", "2i", 0.21, 0.823, 0.4375], ["O", "2i", 0.2709, 0.0242, 0.9972], ["O", "2i", 0.3105, 0.5754, 0.2417], ["O", "2i", 0.3385, 0.9238, 0.7517], ["O", "2i", 0.362, 0.2094, 0.8059], ["O", "2i", 0.4641, 0.3, 0.5611]], "relaxed_in": "r²SCAN+rVV10", "starting_structure": "a measured one from the Crystallography Open Database"}, "values": {"r²SCAN_gap_without_the_coupling_eV": 4.48, "r²SCAN_gap_with_the_coupling_eV": 4.48, "valence_top_at": "near k = (0.25, 0.17, −0.29)", "conduction_bottom_at": "zone-boundary point k = (0.5, −0.5, 0)", "valence_spin_splitting_meV": 0, "valence_spin_splitting_coefficient_α_eV_Å": 0, "conduction_spin_splitting_meV": 0, "conduction_spin_splitting_coefficient_α_eV_Å": 0}, "ground_state": {"method": "r²SCAN+rVV10", "program": "dft", "energy_above_hull_meV_per_atom": 152, "magnetic_order": "none"}, "notes_on_the_results": {"notes": ["Without the coupling, neither edge is a threefold level that lies clear of the other bands, so no split-off energy is given."]}, "run_times": {"this_property": ["r²SCAN single point, 2 runs (70 atoms): 10 s (18 k-points) and 21 s (64 k-points) on 16 vCPUs (AMD EPYC).", "r²SCAN single point with band energies, 3 runs (70 atoms, 18 k-points): from 15 s (bands at 15 k-points) to 38 s (bands at 96 k-points) on 16 vCPUs (AMD EPYC), summing to 87 s.", "r²SCAN+SOC single point with band energies (70 atoms, 18 k-points, with a search for the band edges over many further k-points): 31 s on 16 vCPUs (AMD EPYC).", "Together these used 40 vCPU-minutes."]}}